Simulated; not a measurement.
{"formula": "ScCo4B4", "space_group": "P4_2/nmc", "property": "orbital make-up of the electronic states", "method": {"name": "r²SCAN, with Löwdin's projections of the states", "program": "our DFT code", "known_error": "In our tests on 61 crystals, our DFT code and VASP agreed within 0.05 eV on a centre and 1 point on a share nine times in ten, but another choice of orbitals often changes a share by 10 to 60% of itself, and typically moves a centre by 0.1 eV, or by 0.3 for an early metal's d and 0.7 for a metal's p."}, "notes": ["Our DFT code projects the states on free atoms' orbitals, made orthogonal by Löwdin's method, and our own script averages over energy, so counts and shares are approximate.", "A shell's centre is the mean energy of the middle 80% of its filled states, over all its element's atoms, and its marks are the means around their 10% and 90% points. Its count includes its share of the bonds, so a formally empty shell has one too.", "Energies are from the Fermi level, and states are counted down to −12 eV, or −17 for Sc 3d and B 2p. A shell may have gaps between its marks, so its centre is a mean and needn't be a level. Weight in a distant band can pull a mark far out, and the centre too.", "Densities of states are of both spins, and are converged to about 5%, except beside narrow peaks and in dips. Those at the Fermi level are averaged over about 0.1 eV, so beside a steep edge they take in its tail.", "The rest of the states lies in shells that aren't named, such as most elements' outer s, or in no orbital, as between the atoms. Most metals' empty p shells aren't projected on, so their neighbours' counts and shares take in part of that weight.", "The d shell of Sc is wide enough to take in part of the neighbours' states, so its weight in the filled states and at the Fermi level can be too high.", "The remaining notes are on the crystal's structure and ground state.", "r²SCAN puts the magnetic metals Cr, Fe and Co too low in energy beside many of their compounds, so one that has been made can seem unstable, most of all where that element is among its competing phases.", "r²SCAN can give a metal moments that are too large, or that the real one lacks, and can choose the wrong order."], "caution": "The crystal's structure or ground state is in some doubt; see the notes after the results.", "values": {"filled_shells": {"Sc 3d": {"electrons_per_atom": 1.8, "centre_eV": -2.96, "lower_mark_eV": -8.0, "upper_mark_eV": -0.5}, "Co 3d": {"electrons_per_atom": 7.8, "centre_eV": -2.56, "lower_mark_eV": -5.2, "upper_mark_eV": -0.9}, "B 2p": {"electrons_per_atom": 2.7, "centre_eV": -4.81, "lower_mark_eV": -8.4, "upper_mark_eV": -1.9}}, "states_at_the_fermi_level_per_eV_per_atom": 0.32, "mean_states_per_eV_per_atom_in_ranges_from_the_fermi_level": {"−1.5 to 0 eV": 0.77, "−0.3 to 0 eV": 0.43, "0 to 0.3 eV": 0.38, "0 to 1.5 eV": 0.49}, "shares_at_the_fermi_level_percent": {"Co 3d": 64, "B 2p": 19, "Sc 3d": 12, "the rest": 6}, "states_at_the_fermi_level_per_eV_per_atom_of_its_element": {"Sc 3d": 0.34, "Co 3d": 0.46, "B 2p": 0.13}}, "structure": {"origin_choice": 2, "cell": {"a": 4.929, "c": 6.775}, "sites": [["Sc", "2a", 0.75, 0.25, 0.75], ["Co", "8g", 0.25, 0.5039, 0.6127], ["B", "8g", 0.25, 0.0734, 0.9089]], "relaxed_in": "r²SCAN", "starting_structure": "a calculated one from the Alexandria database"}, "ground_state": {"method": "r²SCAN", "program": "our DFT code", "energy_above_hull_meV_per_atom": 3, "magnetic_order": "antiferromagnetic"}, "notes_on_the_results": {"notes": ["Within 1.5 eV of the Fermi level the density of states, per eV and atom and averaged over about 0.1 eV, is highest (1.33) at −1.20 eV. It stays above half of that from −2.38 to −0.83 eV, which reaches beyond those 1.5 eV. Within 1.5 eV of the Fermi level it is lowest (0.26) at the upper end of that range.", "The remaining notes are on the crystal's structure and ground state.", "In its magnetic order, a distortion shifts atoms by up to 0.04 Å, which is averaged out in the structure that is given."]}, "run_times": {"this_property": ["Our DFT code, r²SCAN single point with density of states (36 atoms, 6×6×6 k-mesh, 11×11×11 k-mesh for the density of states, spin-polarised): 2.2 min on 16 vCPUs (AMD EPYC)."]}}